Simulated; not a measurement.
{"formula": "C21H14BrClN2", "space_group": "P-1", "property": "point defect", "of": {"defect": "Se on Cl's site"}, "method": {"name": "HSE06 supercell at one k-point, with the atoms held where r²SCAN+rVV10 left them after a search in PBEsol, and corrected for its size", "program": "VASP 6.6.1, with our DFT code for the band gap and the permittivities, and pydefect 0.10.1 for the correction"}, "notes": ["Charges from +1 to −1 were calculated, in a supercell of 156 atoms whose images lie 10.3 Å apart. There, at one mean-value k-point, away from Γ, VASP relaxed ten defect structures with PBEsol, and then, with r²SCAN+rVV10, the best at each charge that the defect held. A relaxation stops, often at its first step in the second functional, once it is predicted to gain under 4 meV more in the first or 8 meV in the second, and that gain is counted. One that runs out of steps may have up to 50 meV left. The size correction (after Kumagai and Oba) uses a static permittivity of 2.6 to 4.2 by axis.", "Only the nearest neighbours are listed, so longer bonds may be left out.", "The remaining notes are on the crystal's structure and ground state.", "In a crystal of molecules, the gap in r²SCAN+rVV10 was typically 35 to 45% narrower than by G₀W₀ in our tests."], "caution": "Some of these results are doubtful; see the notes after them.", "structure": {"cell": {"a": 5.809, "b": 8.802, "c": 16.182, "alpha": 85.43, "beta": 85.9, "gamma": 87.03}, "sites": [["C", "2i", 0.0049, 0.2645, 0.3325], ["C", "2i", 0.026, 0.6347, 0.2248], ["C", "2i", 0.0442, 0.0752, 0.851], ["C", "2i", 0.0648, 0.6368, 0.7327], ["C", "2i", 0.1664, 0.8447, 0.1353], ["C", "2i", 0.1757, 0.3395, 0.3689], ["C", "2i", 0.1865, 0.2877, 0.762], ["C", "2i", 0.19, 0.6022, 0.8778], ["C", "2i", 0.2029, 0.6991, 0.1734], ["C", "2i", 0.2205, 0.142, 0.8], ["C", "2i", 0.2253, 0.6608, 0.7952], ["C", "2i", 0.2276, 0.1691, 0.4968], ["C", "2i", 0.3092, 0.2844, 0.4392], ["C", "2i", 0.3352, 0.6365, 0.9375], ["C", "2i", 0.3536, 0.1161, 0.5635], ["C", "2i", 0.352, 0.7053, 0.4825], ["C", "2i", 0.413, 0.7529, 0.7735], ["C", "2i", 0.4392, 0.2132, 0.1676], ["C", "2i", 0.4362, 0.8213, 0.4272], ["C", "2i", 0.4813, 0.2709, 0.0858], ["C", "2i", 0.4795, 0.6538, 0.5493], ["H", "2i", 0.0509, 0.8496, 0.6519], ["H", "2i", 0.0446, 0.5322, 0.8965], ["H", "2i", 0.0719, 0.9614, 0.8807], ["H", "2i", 0.0626, 0.1214, 0.4896], ["H", "2i", 0.1906, 0.6555, 0.4728], ["H", "2i", 0.3028, 0.8957, 0.0947], ["H", "2i", 0.3031, 0.5937, 1.0017], ["H", "2i", 0.322, 0.3402, 0.7215], ["H", "2i", 0.2911, 0.0265, 0.6079], ["H", "2i", 0.2942, 0.1422, 0.1853], ["H", "2i", 0.3671, 0.636, 0.1644], ["H", "2i", 0.3851, 0.0808, 0.7896], ["H", "2i", 0.4154, 0.564, 0.5932], ["H", "2i", 0.4448, 0.7981, 0.7097], ["N", "2i", 0.0638, 0.4891, 0.2677], ["N", "2i", 0.2101, 0.4768, 0.3294], ["Br", "2i", 0.2896, 0.2184, 0.0029], ["Cl", "2i", 0.2735, 0.8916, 0.3454]], "relaxed_in": "r²SCAN+rVV10", "starting_structure": "a measured one from the Crystallography Open Database"}, "values": {"host_band_gap_eV": 4.02, "stable_charges": [1, 0, -1], "transition_levels": [{"charges": "+1/0", "above_valence_band_eV": 0.02, "below_conduction_band_eV": 4.0}, {"charges": "0/-1", "above_valence_band_eV": 2.34, "below_conduction_band_eV": 1.67}]}, "ground_state": {"method": "r²SCAN+rVV10", "program": "our DFT code", "energy_above_hull_meV_per_atom": 283, "magnetic_order": "none"}, "notes_on_the_results": {"notes": ["VASP then ran HSE06 on three of the defect's structures and on the perfect cell, with the atoms held. Those are the states that were stable in r²SCAN or might become so, and the hybrid hasn't tested any other charge. The valence-band top is the perfect cell's highest level, moved by r²SCAN's step from its k-point to the true top, and the gap of 4.0 eV is HSE06's by our DFT code.", "As the Fermi level rises through the gap, the defect's charge goes from +1 to 0, then −1. (+1/0) lies 0.02 eV above the valence-band top and 4.00 eV below the conduction-band bottom. (0/−1) lies 2.34 eV above the valence-band top and 1.67 eV below the conduction-band bottom.", "Counting from the valence-band top, the study from r²SCAN+rVV10's energies, in the same gap, has (+1/0) at 0.06 eV; (0/−1) at 2.27 eV.", "At a charge of −1, it has 1 C at 1.88 Å, where Cl had 1 C at 1.74 Å. At a charge of 0, with one unpaired electron and 54% of the atoms' spin on one Se, it has 1 C at 1.86 Å, where Cl had 1 C at 1.74 Å. At a charge of +1, it has 1 C at 1.88 Å, where Cl had 1 C at 1.74 Å, and 2 H atoms have moved 1.0 to 1.2 Å towards the defect's site.", "The level (+1/0) lies so near the valence-band top that the charge +1 may not be stable. HSE06 often makes so wide a gap too narrow, by a few tenths of an eV or, in the widest, by over 2 eV, so levels may lie further from one edge or both than is given, and one just inside the true gap may be missed.", "The remaining notes are on the crystal's structure and ground state.", "Its volume ends 7% smaller than in the measured structure from which it began. The calculation leaves out thermal and zero-point expansion."], "on_the_method": {"known_error": "Only two deep acceptors' levels were checked, which were 0.06 and 0.13 eV deeper than measured."}}, "run_times": {"this_property": ["Our DFT code, r²SCAN single point, 2 runs (78 atoms): 12 s (12 k-points) and 40 s (56 k-points) on 16 vCPUs (Intel Xeon).", "Our DFT code, r²SCAN single point with band energies, 4 runs (78 atoms): from 16 s (24 k-points, bands at 4 k-points) to 74 s (12 k-points, bands at 59 k-points) on 16 vCPUs (Intel Xeon), summing to 2.6 min.", "Our DFT code, HSE06 single point with band energies (78 atoms, 8 k-points, bands at 4 k-points): 5.5 min on 32 vCPUs (Intel Xeon).", "Our DFT code, r²SCAN DFPT Γ-point phonons, permittivity and Born charges with their ground state (78 atoms, 12 k-points, further k-points of its own for the field's response): 4.8 min on 16 vCPUs (Intel Xeon).", "pydefect, finite-size charge corrections, 12 runs: 2 to 5 s each on 4 vCPUs, summing to 37 s.", "Its runs, timed or not, include those on the perfect crystal, and the semilocal search for the defect's structures."]}}